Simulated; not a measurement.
{"formula": "Ni2Cu", "space_group": "I4/mmm", "property": "optical response and colour of a metal", "method": {"name": "r²SCAN", "program": "dft", "known_error": "In our tests on 21 metals, its reflectance near 633 nm missed the measured one by 4 percentage points in the median, but by 19 to 28 in copper, TiN and AuAl₂, and in an earlier test by 38 in VN."}, "notes": ["The spectrum is that of independent particles, without local fields or spin–orbit coupling. The free electrons' damping isn't calculated, but taken as 0.1 eV. The transitions between bands are smeared by 0.1 eV, and their lifetimes, which would smooth peaks and dips, are left out.", "A reflectance is a flat surface's at normal incidence, and the colour is that of its mirror reflection in daylight. They and ε are means over polarisations. The film is free-standing and has that mean ε, and the sunlight is AM1.5G. The sphere is far smaller than the wavelength, and a value for a range is a mean over photon energy.", "r²SCAN puts the filled d bands of Cu too high, so any transitions from them begin too low, in a true metal by some tenths of an eV. These are the figures of the magnetic order that is given, and can change much with that order. The plasma energy and colour can be far off if the moments are false.", "The lowest plasmon is taken as the first energy at which ε₁ rises through zero with an ε₂ under 2, or under 5 if that zero is sharp. The strongest peak of energy loss can lie far higher. Over 8 eV ε₁ often grazes zero, so the plasmon can be many eV wide, and another zero could have counted. Its energy hasn't been tested against measurement.", "The remaining notes are on the crystal's structure and ground state.", "r²SCAN can give a metal moments that are too large, or that the real one lacks, and can choose the wrong order."], "caution": "The crystal's structure or ground state is in some doubt; see the notes after the results.", "structure": {"cell": {"a": 2.479, "c": 10.564}, "sites": [["Ni", "4e", 0, 0, 0.3289], ["Cu", "2a", 0, 0, 0]], "relaxed_in": "r²SCAN", "starting_structure": "a calculated one from the Alexandria database"}, "values": {"unscreened_plasma_energy_of_free_electrons_eV": 4.87, "least_unscreened_plasma_energy_over_polarisations_eV": 4.12, "polarisation_of_plasmon_and_onset": "across c", "lowest_plasmon_eV": 11.01, "interband_onset_eV": null, "reflectance_percent": {"450 nm": 62, "550 nm": 66, "633 nm": 70, "650 nm": 71}, "permittivity_at_633_nm": {"ε1": -14, "ε2": 19}, "interband_ε2": {"0.5 eV": 97, "0.75 eV": 98, "1 eV": 56, "1.25 eV": 40, "1.5 eV": 30, "2 eV": 18, "3 eV": 11, "5 eV": 4.0}, "plasmonic_quality_−ε1/ε2_at_633_nm": 0.75, "colour_CIELAB": {"L*": 85, "a*": 1, "b*": 4, "C*": 4}, "sunlight_absorbed_by_an_opaque_piece_percent": 28, "daylight_through_a_10_nm_film_percent": 23, "width_of_hyperbolic_range_eV": 0.0, "absorption_of_a_small_sphere_in_water_um2_per_um3": {"400 to 700 nm": 16, "700 to 1350 nm": 3.1}, "mean_interband_ε2_from_800_to_2500_nm": 63}, "ground_state": {"method": "r²SCAN", "program": "dft", "energy_above_hull_meV_per_atom": 43, "magnetic_order": "antiferromagnetic"}, "notes_on_the_results": {"notes": ["The free electrons' plasma energy is 4.87 eV (5.2 across c and 4.1 along c). The plasmon is given for light polarised across c, where the crystal conducts best. That polarisation's ε₁ first rises through zero at 4.92 eV, but with an ε₂ of 4.1 that is too damped to count as a plasmon. With such a loss a zero counts only if its width is under a fifth of its energy, and this one's width is 1.17 eV. The lowest zero that is sharp, or has little loss, is the plasmon at 11.01 eV. By axis, the lowest plasmons are: none under 8 eV (a zero at 4.92 eV is too damped) across c and 4.97 eV along c.", "Up to 8 eV, the mean ε₂ of the transitions between bands has a local peak of 9.2 at 5.6 eV. For light polarised across c, the ε₂ of the transitions between bands is already over 1 at 0.3 eV, the lowest energy that is looked at, so no onset is given. A clear window, in which it stays under 1 just above the plasmon, is looked for only where the plasmon lies under 5 eV.", "Between 0.5 and 5 eV, a small sphere of it in water absorbs with its most prominent peak at 4.56 eV, where its cross-section for each volume is 99 μm² per μm³ and ε is −2.3 + 4.3i for the polarisation that absorbs most. The sphere's plasmon needs ε₁ near −3.5 and a small ε₂.", "The remaining notes are on the crystal's structure and ground state.", "Another structure of this formula, one from Alexandria in space group P-3m1, lies 6 meV per atom below the crystal."]}, "run_times": {"this_property": ["r²SCAN single point with independent-particle optics (6 atoms, 3,200 k-points, 100 bands, k·p interpolation between the k-points, spin-polarised): 1.8 min on 16 vCPUs (Intel Xeon)."]}}